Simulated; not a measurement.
{"material": "amorphous SiO₂/largely crystalline HfO₂ with an oxide layer of Ce", "family": "dipole layers between amorphous silica and largely crystalline hafnia", "design": {"dopant": "Ce", "codopant": null, "share": 50}, "added_cations_1e14_per_cm2": {"Ce": 7.26}, "method": "Learned potentials made this structure. NEP89 quenched the two films, and PET-MAD relaxed them, and then, with every mass set to 25 u, melted the middle of the stack at 5000 K, held it at 3200 K for 4.5 ps, cooled it to 1400 K in 9 ps and then to 100 K, and relaxed it. r²SCAN at 500 eV (PAW, Γ point, dipole correction) then relaxed it for up to 12 steps, towards 0.12 eV/Å. Atoms tagged 0 stayed where the potentials put them, and those tagged 2 moved as one body. The undoped stacks' and crystalline oxides' values were calculated beforehand in the DFT code, with the same PAW files. A threshold shift is the vacuum step of a blank, which is the same stack with a layer of HfO₂, less this stack's.", "check_against_measurements": "This method missed its check: for six elements, differences between mean shifts were 0.32 V off, where 0.25 was allowed and predicting no change gives 0.44. That supports a large change's direction, and not its size. The other quantities are unchecked. No measured shift was compared for Ce.", "limits": "There is no silicon channel, gate metal or fixed charge, and the layer was put at the interface by hand. The potentials have no explicit long-range electrostatics. PET-MAD's energies favour large dipoles more than r²SCAN's do, so it probably exaggerates differences between layers. The slab's free faces can set its gap. The melt's height is fixed by an assumed volume for each oxide, which the added thickness mostly repeats.", "note": "This is one small glass. Its step scatters from glass to glass by 0.6 to 1.2 V, depending on the layer, so only the mean of many is a prediction. A state's shares are as the DFT code divides it among the atoms, and another division would give other shares.", "zero_of_the_shifts": "The blank only adds HfO₂ to HfO₂, which should shift nothing, yet its vacuum step lies 0.26 ± 0.05 V from that of the stack with no layer, for an unknown cause. So the zero of these shifts is unsure by about that much, and those from the blank were mostly more negative than the measured ones.", "threshold_shift_of_all_cells_V": {"mean": -0.481, "standard_error": 0.057, "cells": 124, "mean_from_the_stack_with_no_layer": -0.22}, "r2SCAN": {"vacuum_step_hafnia_less_silica_eV": -0.702, "slab_gap_eV": 1.679, "highest_filled_state_shares": {"O": 0.95, "Si": 0.0, "Hf": 0.04, "Ce": 0.0}, "lowest_empty_state_shares": {"O": 0.04, "Si": 0.0, "Hf": 0.0, "Ce": 0.96}, "threshold_shift_V": -1.12, "largest_force_left_eV_per_angstrom": 0.085, "dopants": {"Ce": {"effective_coordination_number": 4.4, "oxygen_bond_angstrom": 2.197, "share_of_its_oxygens_on_Si": 0.45, "share_of_its_oxygens_on_Hf": 0.52}}, "Si_O_Si_bridges": 39, "oxygens_on_one_Si": 18, "O_O_bonds": 0}, "structure_from_the_learned_potentials": {"cell_angstrom": [10.5, 10.5, 30.0], "elements": "O O Si O O O O O O Si Si Si Si O O Si O Si O O O Si Si O O Si O O Si O O O O Si O Si Si O O Si O O O O O O O O Si O O O Si O O O O Si Si Si Si O Si Si O O O O O Si O O Hf O O Hf O Hf Hf O O O Hf Hf O O Hf O Hf O Hf O O O Hf O Hf O O O O O Hf O O O O O O O O O O O O O O O O Hf O O Hf Hf O O O Hf O O Hf Hf O O O Hf O O Hf Hf O Hf Hf Hf O Ce O O Ce O O O Ce O Ce Ce O Ce O O O O Ce O O Ce O O", "tags": "110010010100100011101110111010101001111001101001011001010110000100111010212121212121211122222212111112212222111211112111111211222211222212212122111111111111111111111111", "positions_angstrom": [[5.629, 4.833, 10.514], [4.319, 8.628, 10.09], [0.344, 5.976, 6.415], [9.718, 9.804, 5.603], [8.571, 8.806, 12.813], [4.152, 6.838, 8.102], [7.251, 0.693, 5.488], [6.823, 6.393, 11.954], [0.529, 8.757, 7.722], [6.613, 0.928, 11.122], [0.458, 9.596, 9.094], [3.5, 6.407, 6.675], [1.383, 7.594, 16.929], [6.832, 5.11, 6.965], [0.654, 3.058, 8.146], [5.507, 4.121, 6.833], [6.933, 10.349, 9.965], [7.433, 8.843, 13.95], [7.867, 5.638, 9.375], [6.113, 8.684, 8.107], [1.375, 2.185, 10.707], [5.116, 3.45, 9.917], [7.141, 5.287, 10.815], [4.323, 5.068, 6.218], [1.715, 6.116, 14.044], [3.18, 9.577, 10.751], [6.676, 6.602, 17.026], [5.189, 3.599, 8.341], [0.412, 2.089, 9.414], [5.562, 2.706, 5.961], [4.155, 1.898, 16.339], [8.28, 10.356, 7.691], [8.012, 1.374, 11.892], [6.818, 10.139, 8.374], [4.544, 0.043, 5.571], [2.927, 1.984, 11.186], [6.767, 5.382, 15.938], [4.138, 6.692, 13.047], [9.742, 9.399, 10.126], [5.759, 1.071, 6.125], [3.595, 9.379, 7.722], [0.81, 8.369, 12.946], [6.064, 2.248, 10.389], [9.48, 6.137, 7.344], [1.066, 8.325, 18.395], [8.721, 3.647, 7.695], [3.735, 7.748, 5.713], [1.739, 9.231, 10.074], [0.486, 8.895, 6.088], [9.474, 2.395, 10.077], [9.985, 2.81, 12.709], [1.92, 6.02, 6.892], [4.563, 8.34, 8.526], [7.988, 4.077, 11.468], [1.916, 9.595, 5.643], [3.63, 3.253, 10.481], [0.292, 7.362, 5.518], [5.741, 6.692, 13.182], [8.88, 2.751, 11.556], [8.717, 0.44, 6.219], [3.476, 9.358, 6.093], [0.119, 4.393, 5.936], [10.071, 3.192, 6.93], [5.662, 2.529, 16.168], [9.642, 1.796, 6.218], [0.574, 0.648, 8.718], [3.116, 9.409, 12.345], [3.481, 0.647, 10.451], [1.37, 5.734, 19.035], [8.234, 5.179, 7.832], [6.03, 8.271, 13.444], [5.866, 0.78, 7.721], [6.653, 5.867, 22.986], [9.725, 2.094, 16.85], [4.904, 6.98, 22.695], [6.63, 6.747, 19.117], [6.652, 4.494, 24.458], [4.874, 4.122, 20.41], [1.406, 3.203, 24.086], [5.024, 8.017, 18.796], [3.155, 4.494, 24.457], [8.41, 2.86, 18.876], [8.404, 8.453, 24.082], [2.717, 7.995, 13.799], [1.407, 9.708, 22.499], [10.182, 3.038, 20.647], [8.42, 4.191, 20.434], [5.043, 2.813, 18.788], [3.153, 5.867, 22.983], [3.154, 9.744, 24.458], [10.154, 0.62, 22.982], [10.154, 4.496, 24.458], [3.154, 2.053, 24.512], [6.654, 7.303, 24.511], [1.419, 9.589, 20.291], [1.406, 4.458, 22.502], [10.128, 6.888, 19.188], [10.111, 5.616, 20.874], [1.054, 3.096, 18.535], [10.191, 8.349, 20.577], [9.927, 0.402, 14.019], [8.402, 4.458, 22.503], [8.404, 3.203, 24.085], [6.685, 8.299, 20.601], [10.154, 2.055, 24.51], [3.153, 7.302, 24.508], [4.904, 1.732, 22.695], [10.154, 7.306, 24.51], [3.073, 3.071, 20.327], [1.335, 0.458, 18.782], [8.316, 4.794, 15.833], [8.402, 9.708, 22.498], [6.652, 0.339, 20.855], [10.15, 0.37, 20.798], [0.725, 3.798, 15.305], [3.165, 0.293, 20.77], [8.404, 6.982, 22.694], [4.927, 5.495, 18.949], [6.718, 5.576, 20.818], [6.703, 1.632, 19.169], [3.043, 8.315, 20.331], [5.084, 0.228, 18.786], [10.099, 1.634, 19.086], [6.654, 0.617, 22.985], [8.367, 8.069, 18.728], [3.186, 5.557, 20.856], [10.153, 9.746, 24.451], [1.405, 8.453, 24.082], [4.904, 9.705, 22.501], [1.406, 1.734, 22.695], [8.384, 9.437, 20.427], [1.382, 4.222, 20.374], [4.905, 4.456, 22.5], [6.655, 2.053, 24.511], [6.655, 9.744, 24.457], [4.904, 8.451, 24.084], [8.567, 5.51, 18.845], [8.404, 1.734, 22.694], [3.154, 0.617, 22.986], [3.335, 6.754, 19.048], [1.404, 6.983, 22.693], [4.899, 9.449, 20.333], [10.153, 5.868, 22.986], [4.905, 3.202, 24.084], [9.929, 5.471, 13.16], [1.148, 4.164, 13.384], [6.994, 10.202, 14.745], [3.748, 9.404, 14.876], [3.243, 1.654, 18.552], [8.336, 0.256, 18.896], [5.846, 4.122, 16.444], [0.037, 6.584, 16.898], [7.438, 9.203, 16.964], [9.006, 10.106, 16.442], [10.045, 4.235, 17.019], [4.509, 0.572, 14.03], [2.832, 6.927, 17.116], [8.545, 1.439, 15.183], [6.096, 2.186, 14.621], [5.627, 0.376, 12.237], [2.968, 2.036, 12.793], [6.228, 5.803, 14.455], [10.198, 10.043, 12.163], [6.657, 3.055, 20.685], [1.304, 8.312, 15.488], [10.093, 7.074, 14.324], [6.791, 1.619, 16.994], [8.073, 7.911, 15.135]]}, "structure_after_r2SCAN": {"cell_angstrom": [10.5, 10.5, 30.0], "elements": "O O Si O O O O O O Si Si Si Si O O Si O Si O O O Si Si O O Si O O Si O O O O Si O Si Si O O Si O O O O O O O O Si O O O Si O O O O Si Si Si Si O Si Si O O O O O Si O O Hf O O Hf O Hf Hf O O O Hf Hf O O Hf O Hf O Hf O O O Hf O Hf O O O O O Hf O O O O O O O O O O O O O O O O Hf O O Hf Hf O O O Hf O O Hf Hf O O O Hf O O Hf Hf O Hf Hf Hf O Ce O O Ce O O O Ce O Ce Ce O Ce O O O O Ce O O Ce O O", "tags": "110010010100100011101110111010101001111001101001011001010110000100111010212121212121211122222212111112212222111211112111111211222211222212212122111111111111111111111111", "positions_angstrom": [[5.684, 4.794, 10.536], [4.302, 8.6, 10.091], [0.344, 5.976, 6.415], [9.718, 9.804, 5.603], [8.667, 8.712, 12.797], [4.152, 6.838, 8.102], [7.251, 0.693, 5.488], [6.918, 6.358, 11.941], [0.529, 8.757, 7.722], [6.628, 0.895, 11.12], [0.458, 9.596, 9.094], [3.5, 6.407, 6.675], [1.487, 7.407, 16.874], [6.832, 5.11, 6.965], [0.654, 3.058, 8.146], [5.507, 4.121, 6.833], [6.951, 10.324, 9.961], [7.529, 8.737, 13.928], [7.906, 5.613, 9.381], [6.113, 8.684, 8.107], [1.406, 2.208, 10.684], [5.152, 3.43, 9.917], [7.202, 5.24, 10.817], [4.323, 5.068, 6.218], [1.82, 5.993, 14.014], [3.187, 9.554, 10.768], [6.819, 6.385, 16.967], [5.189, 3.599, 8.341], [0.422, 2.085, 9.409], [5.562, 2.706, 5.961], [4.272, 1.681, 16.265], [8.28, 10.356, 7.691], [8.016, 1.333, 11.9], [6.818, 10.139, 8.374], [4.544, 0.043, 5.571], [2.951, 1.966, 11.173], [6.863, 5.171, 15.876], [4.235, 6.597, 13.013], [9.733, 9.378, 10.105], [5.759, 1.071, 6.125], [3.595, 9.379, 7.722], [0.891, 8.229, 12.925], [6.09, 2.214, 10.372], [9.48, 6.137, 7.344], [1.169, 8.118, 18.341], [8.721, 3.647, 7.695], [3.735, 7.748, 5.713], [1.718, 9.239, 10.116], [0.486, 8.895, 6.088], [9.485, 2.348, 10.077], [10.018, 2.702, 12.708], [1.92, 6.02, 6.892], [4.563, 8.34, 8.526], [8.039, 4.027, 11.477], [1.916, 9.595, 5.643], [3.668, 3.238, 10.492], [0.292, 7.362, 5.518], [5.836, 6.593, 13.172], [8.905, 2.687, 11.564], [8.717, 0.44, 6.219], [3.476, 9.358, 6.093], [0.119, 4.393, 5.936], [10.071, 3.192, 6.93], [5.758, 2.354, 16.118], [9.642, 1.796, 6.218], [0.574, 0.648, 8.718], [3.137, 9.358, 12.359], [3.48, 0.619, 10.451], [1.468, 5.506, 18.938], [8.234, 5.179, 7.832], [6.115, 8.169, 13.462], [5.866, 0.78, 7.721], [6.774, 5.621, 22.914], [9.832, 1.912, 16.803], [5.025, 6.735, 22.623], [6.748, 6.521, 19.05], [6.772, 4.248, 24.386], [4.99, 3.898, 20.338], [1.526, 2.958, 24.014], [5.14, 7.789, 18.728], [3.275, 4.249, 24.385], [8.52, 2.631, 18.826], [8.525, 8.208, 24.01], [2.808, 7.867, 13.78], [1.527, 9.463, 22.427], [10.3, 2.805, 20.578], [8.534, 3.959, 20.372], [5.152, 2.59, 18.722], [3.273, 5.621, 22.912], [3.274, 9.498, 24.386], [10.275, 0.375, 22.91], [10.274, 4.251, 24.387], [3.275, 1.808, 24.441], [6.775, 7.058, 24.439], [1.528, 9.356, 20.234], [1.526, 4.212, 22.43], [10.241, 6.674, 19.146], [10.236, 5.382, 20.801], [1.165, 2.878, 18.478], [10.306, 8.114, 20.529], [10.048, 0.312, 13.962], [8.523, 4.213, 22.431], [8.525, 2.957, 24.014], [6.805, 8.062, 20.519], [10.275, 1.81, 24.438], [3.274, 7.057, 24.437], [5.025, 1.486, 22.624], [10.275, 7.061, 24.438], [3.184, 2.834, 20.262], [1.45, 0.237, 18.723], [8.38, 4.513, 15.773], [8.523, 9.462, 22.426], [6.773, 0.102, 20.781], [10.252, 0.134, 20.71], [0.76, 3.69, 15.245], [3.286, 0.063, 20.676], [8.524, 6.737, 22.622], [5.046, 5.27, 18.874], [6.841, 5.34, 20.733], [6.812, 1.418, 19.115], [3.152, 8.083, 20.25], [5.212, -0.003, 18.714], [10.216, 1.416, 19.013], [6.774, 0.372, 22.914], [8.486, 7.857, 18.657], [3.294, 5.321, 20.766], [10.274, 9.501, 24.38], [1.526, 8.208, 24.01], [5.024, 9.459, 22.429], [1.526, 1.489, 22.623], [8.502, 9.214, 20.362], [1.495, 4.0, 20.303], [5.026, 4.21, 22.428], [6.775, 1.808, 24.44], [6.775, 9.499, 24.385], [5.025, 8.205, 24.012], [8.714, 5.28, 18.77], [8.524, 1.489, 22.622], [3.274, 0.372, 22.914], [3.456, 6.527, 18.972], [1.524, 6.738, 22.622], [5.019, 9.212, 20.264], [10.274, 5.623, 22.914], [5.026, 2.957, 24.012], [10.041, 5.368, 13.076], [1.235, 4.055, 13.301], [7.098, 10.093, 14.718], [3.868, 9.233, 14.858], [3.348, 1.41, 18.538], [8.43, 0.027, 18.807], [5.886, 3.951, 16.374], [0.13, 6.42, 16.802], [7.564, 9.058, 16.934], [9.121, 9.962, 16.361], [10.168, 4.061, 16.996], [4.558, 0.463, 14.037], [2.932, 6.727, 17.04], [8.645, 1.344, 15.11], [6.199, 2.044, 14.567], [5.637, 0.316, 12.212], [2.97, 1.986, 12.777], [6.33, 5.655, 14.408], [10.312, 9.922, 12.124], [6.767, 2.822, 20.626], [1.414, 8.187, 15.462], [10.181, 6.96, 14.288], [6.896, 1.459, 16.936], [8.167, 7.779, 15.098]]}, "run_times": ["melt and quench of 2 cells with the learned potential PET-MAD, 64 runs (168 atoms): 2,114 to 5,692 s each on 4 vCPUs (AMD EPYC, Intel Xeon).", "r²SCAN relaxation, 128 runs (168 atoms): 595 to 18,327 s each on 16 vCPUs (AMD EPYC, Intel Xeon).", "HSE06 single point, 4 runs (168 atoms): 548 to 1,435 s each on 16 vCPUs (AMD EPYC, Intel Xeon)."]}